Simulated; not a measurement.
{"formula": "FeB2", "space_group": "Pnma", "property": "surface energy and band edges", "of": {"face": "(1 1 0)", "termination": "B, with FeB at 0.47 Å beneath it as cut"}, "method": {"name": "r²SCAN on a slab, with HSE06 for the band edges that are marked so", "program": "dft", "known_error": "In our tests on ten faces, ionisation energies were on average 0.4 eV off in HSE06 and 0.8 in r²SCAN, and up to 1.1 and 1.7 too low (MgO), and seven faces' affinities 0.3 and 0.4 eV off on average, and up to 0.9 and 1.2; the surface energy is untested."}, "notes": ["The slab has no spin, so any moment that Fe would take up at the face is left out.", "The band edges given are the crystal's own.", "Broken B–B bonds may be left dangling, and a face that rebonds can have a far lower energy and other band edges.", "The surface stress is rough: in our test on one face of a metal, it went from 0.8 to 1.9 N/m with the mesh and the thickness.", "The slab is bare and stoichiometric. A learned potential (PET-OMat) chose its cut and starting positions, from which r²SCAN relaxed it, with its middle held. A reconstruction may have been missed.", "The remaining notes are on the crystal's structure and ground state.", "r²SCAN puts the magnetic metals Cr, Fe and Co too low in energy beside many of their compounds, so one that has been made can seem unstable, most of all where that element is among its competing phases.", "In an intermetallic compound, boride, carbide or silicide of a transition metal, the gap in r²SCAN can be too wide as well as too narrow."], "caution": "Some of these results are doubtful; see the notes after them.", "values": {"surface_energy_J_per_m2": 2.97, "ionisation_energy_eV": 4.64, "electron_affinity_eV": 4.1, "ionisation_energy_hse06_eV": 5.09, "electron_affinity_hse06_eV": 3.92, "work_function_eV": 4.64, "gap_at_face_eV": 0.0, "tensile_surface_stress_averaged_over_directions_N_per_m": 2.1, "outer_atoms_move_out_from_slab_middle_A": {"B": -0.51}}, "structure": {"cell": {"a": 4.788, "b": 4.775, "c": 3.714}, "sites": [["Fe", "4c", 0.0194, 0.25, 0.1248], ["B", "8d", 0.1615, 0.0687, 0.607]], "relaxed_in": "r²SCAN", "starting_structure": "a calculated one from the Materials Project", "slab": {"atoms": 72, "thickness_A": 20.3, "surface_cell": {"a": 3.71, "b": 6.76, "gamma": 90.0}}}, "ground_state": {"method": "r²SCAN", "program": "dft", "energy_above_hull_meV_per_atom": 40, "magnetic_order": "none"}, "notes_on_the_results": {"notes": ["Relaxing forms new B–B bonds of 1.78 Å in place of severed ones.", "It moves B atoms by up to 1.4 Å, so the values are of a face that has rearranged, and may no longer end as it was cut.", "The face has states of its own at the Fermi level. Moments or a larger reconstruction could open a gap and lower the energy.", "The band edges in HSE06 rest on its gap for the crystal, of 1.18 eV. If this gap lies between the filled and the empty d levels of Fe, HSE06 may overstate it, since in pyrite it sets such levels over 1 eV farther apart than GW does (Zhang and Jiang, 2021, Front. Chem. 9, 747972).", "HSE06 was run on a mesh that is coarse for a slab with no gap, so its band edges are less sure.", "The cut breaks 39.8 Fe–B (2.01 to 2.22 Å) and 15.9 B–B (1.73 to 1.86 Å) bonds per nm², besides 15.9 Fe–Fe (2.57 Å) contacts, for the two new faces together.", "Another cut of this face gives 2.97 J/m²."]}, "run_times": {"this_property": ["The learned potential PET-OMat, first guess at the structure, which DFT may not use (12 atoms): 8 s on 4 vCPUs (Intel Xeon).", "The learned potential PET-OMat, screening and relaxations of candidate slabs, 4 runs (at most 128 atoms): from 56 s (1 face) to 6.5 min (15 faces) on 16 vCPUs, summing to 10 min.", "r²SCAN relaxation in a fixed cell, 10 runs (cell with vacuum): from 15 s (36 atoms, 30 k-points, 5 steps) to 2.8 min (72 atoms, 60 k-points, 3 steps) on 16 vCPUs (Intel Xeon), summing to 10 min.", "r²SCAN single point, 11 runs: from 10 s (48 atoms, 18 k-points, cell with vacuum) to 2.6 min (60 atoms, 180 k-points, cell with vacuum) on 16 vCPUs, summing to 14 min.", "r²SCAN single point (36 atoms, 30 k-points, cell with vacuum): 56 s on 4 vCPUs (Intel Xeon).", "r²SCAN single point, 2 runs (12 atoms): 29 s (2,520 k-points) and 35 s (2,400 k-points) on 4 vCPUs (Intel Xeon 6975P-C).", "r²SCAN single point (48 atoms, 120 k-points, cell with vacuum): 4 s on one H100 GPU.", "HSE06 single point with band energies (12 atoms, 250 k-points, bands at 6 k-points): 22 s on 16 vCPUs (AMD EPYC).", "r²SCAN single point with band energies (12 atoms, 250 k-points, bands at 1 k-point): 10 s on 4 vCPUs (Intel Xeon).", "r²SCAN single point with band energies, 2 runs (72 atoms, 120 k-points, bands at 35 k-points, cell with vacuum): 2.8 to 4.3 min each on 16 vCPUs (Intel Xeon).", "HSE06 single point, 4 runs (cell with vacuum): from 2.2 min (48 atoms, 18 k-points) to 2.5 min (36 atoms, 30 k-points) on 16 vCPUs (Intel Xeon), summing to 9.6 min.", "r²SCAN relaxation in a fixed cell (48 atoms, 24 k-points, cell with vacuum, 7 steps): 20 s on 16 vCPUs (AMD EPYC).", "r²SCAN relaxation in a fixed cell (48 atoms, 60 k-points, cell with vacuum, 4 steps): 4 s on one H100 GPU.", "Together these used 14 vCPU-hours and 8 s of an H100.", "These runs were for 4 cuts of its faces together."]}}